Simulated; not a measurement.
{"formula": "C7H14O6", "space_group": "C2", "property": "refractive index and optical absorption", "method": {"name": "r²SCAN+rVV10 by independent particles, moved to HSE06's gap, without excitons, local fields, phonons or spin–orbit coupling", "program": "dft", "known_error": "In our tests on three crystals of molecules or rare-gas atoms the refractive index was 6 to 9% too high, partly because their relaxed cells are denser than the measured ones."}, "notes": ["The onsets rest on HSE06's gap, which is too narrow in such crystals, and leave out excitons, which lower a real edge and so take back much of that error, or reverse it. In our two tests, that gap lay 0.3 and 0.4 eV above the measured edge of absorption.", "Coordinates of k are in the reciprocal axes of the conventional cell.", "The remaining notes are on the crystal's structure and ground state.", "In a crystal of molecules, the gap in r²SCAN+rVV10 was typically 35 to 45% narrower than by G₀W₀ in our tests."], "structure": {"cell": {"a": 14.75, "b": 5.422, "c": 10.393, "beta": 100.26}, "sites": [["C", "4c", 0.0114, 0, 0.2055], ["C", "4c", 0.034, 0.794, 0.7284], ["C", "4c", 0.0626, 0.1642, 0.8697], ["C", "4c", 0.0966, 0.913, 0.6441], ["C", "4c", 0.1681, 0.0784, 0.7277], ["C", "4c", 0.2014, 0.5366, 0.1002], ["C", "4c", 0.2275, 0.2093, 0.641], ["H", "4c", 0.0301, 0.4734, 0.3247], ["H", "4c", 0.031, 0.3235, 0.9086], ["H", "4c", 0.0525, 0.9194, 0.1376], ["H", "4c", 0.055, 0.0341, 0.5725], ["H", "4c", 0.076, 0.6785, 0.802], ["H", "4c", 0.1034, 0.0624, 0.9513], ["H", "4c", 0.1027, 0.6967, 0.4962], ["H", "4c", 0.1299, 0.0639, 0.3165], ["H", "4c", 0.1422, 0.5234, 0.1504], ["H", "4c", 0.1842, 0.2511, 0.5464], ["H", "4c", 0.1874, 0.4363, 0.0081], ["H", "4c", 0.214, 0.73, 0.0806], ["H", "4c", 0.219, 0.5811, 0.3763], ["H", "4c", 0.2242, 0.5578, 0.6769], ["O", "4c", 0.0348, 0.6468, 0.3499], ["O", "4c", 0.0691, 0.1464, 0.3], ["O", "4c", 0.1213, 0.2636, 0.7873], ["O", "4c", 0.1431, 0.7385, 0.5793], ["O", "4c", 0.2194, 0.9246, 0.8229], ["O", "4c", 0.2299, 0.9261, 0.3017]], "relaxed_in": "r²SCAN+rVV10", "starting_structure": "a measured one from the Crystallography Open Database"}, "values": {"refractive_index_at_long_wavelengths": 1.57, "electronic_permittivity": 2.47, "refractive_index_at_589_nm": 1.58, "refractive_index_at_589_nm_by_polarisation": {"at 25° from c": 1.57, "along b": 1.58, "at 36° from a": 1.6}, "birefringence_at_long_wavelengths": 0.03, "birefringence_at_589_nm": 0.031, "abbe_number": 79, "onset_of_direct_absorption_at_1_per_μm_eV": 6.81, "onset_above_band_gap_eV": 0.18, "onset_of_direct_absorption_at_10_per_μm_eV": 8.33, "direct_absorption_at_589_nm_per_μm": 0, "efficiency_of_an_ideal_solar_cell_0.5_μm_thick_by_direct_absorption_percent": 0.0}, "ground_state": {"method": "r²SCAN+rVV10", "program": "dft", "energy_above_hull_meV_per_atom": 217, "magnetic_order": "none"}, "notes_on_the_results": {"notes": ["Every transition is moved up by 1.26 eV, which makes the least direct gap 6.65 eV, as in HSE06. That is also its band gap, to within 0.02 eV.", "The transition across r²SCAN+rVV10's least direct gap, at the zone-boundary point k = (1, 0, 0), is weak: its Kane energy 2|p|²/m is 0.06 eV, as a mean over polarisations. No transition at that point up to 3.0 eV higher has a mean Kane energy of 1 eV.", "Some polarisation reaches 1 per μm at 6.75 eV, and at 6.87 eV all of them do, a spread of 0.12 eV. The first polarisation lies at 36° from a and the last at 42° from a, 78° apart.", "The remaining notes are on the crystal's structure and ground state.", "Its volume ends 6% smaller than in the measured structure from which it began. The calculation leaves out thermal and zero-point expansion."]}, "run_times": {"this_property": ["HSE06 single point with band energies (54 atoms, 16 k-points, bands at 5 k-points): 30 s on 16 vCPUs (AMD EPYC).", "r²SCAN+rVV10 single point with independent-particle optics (54 atoms, 50 k-points, 191 bands, k·p interpolation between the k-points): 43 s on 16 vCPUs (AMD EPYC).", "r²SCAN+rVV10 single point with independent-particle optics (54 atoms, 50 k-points, 1 k-point for the optics, 80 empty bands): 34 s on 16 vCPUs (AMD EPYC).", "Together these used 29 vCPU-minutes."]}}